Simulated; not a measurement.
{"formula": "FrFe2S3", "space_group": "Cmcm", "property": "magnetic ordering temperature, exchange couplings and magnons", "method": {"name": "r²SCAN linear response, with a classical Monte Carlo", "program": "The DFT code and UppASD 6.0.2", "known_error": "On insulators it came within a fifth of the measured ordering temperature for 10 of 16 in our first test, but within a quarter for only 3 of 11 in a second, where it gave 0.5 to 5 times the measured one."}, "notes": ["The spins are turned slightly, with all the electrons free to relax, and the energy is mapped on E = −Σ J e·e over pairs of unit vectors, so a positive J favours parallel spins.", "The response is on a k-mesh of 32 points, with 252 empty bands and a smearing of 0.05 eV.", "The Curie–Weiss temperature is much rougher than an ordering temperature, and can have the wrong sign where couplings compete.", "A coupling's neighbours are the number of such pairs that an atom of its first site has, on average.", "With the same couplings, quantum spins S would have mean-field and Curie–Weiss temperatures (S + 1)/S times as large as these classical ones.", "For Cr, Mn, Fe and Ni, r²SCAN's couplings are about 1.1 to 1.7 times too strong (judging by Alaei et al., arXiv:2504.15764). Classical spins order too low, which partly hides that in the temperature.", "The values leave out spin–orbit coupling.", "The remaining notes are on the crystal's structure and ground state.", "Nearly all the compounds of Fr from which the hull is built are copies of like elements' compounds, so a missing competing phase is likelier than usual.", "Without a U, the gap in r²SCAN+rVV10 of a compound with moments on an open d shell can be several times too narrow.", "r²SCAN+rVV10 can choose the wrong magnetic order, or give one to a crystal that really has none."], "caution": "Some of these results are doubtful; see the notes after them.", "structure": {"cell": {"a": 9.602, "b": 11.645, "c": 5.515}, "sites": [["Fr", "4c", 0, 0.1645, 0.25], ["Fe", "8e", 0.3617, 0, 0], ["S", "4c", 0, 0.6122, 0.25], ["S", "8g", 0.2373, 0.8934, 0.25]], "relaxed_in": "r²SCAN+rVV10", "starting_structure": "a guess, made by putting other elements into another crystal's structure, with its cell estimated from like compounds, by learned potentials and a fit to DFT's volumes"}, "values": {"neel_temperature_K": null, "mean_field_temperature_K": 1890, "curie_weiss_temperature_K": -1490, "model_keeps_the_order": true, "magnon_bandwidth_meV": 283, "fastest_magnon_speed_km_per_s": 94, "mean_spins_with_what_they_induce_μB": {"Fe": 3.72}, "chief_couplings": [{"pair": "Fe–Fe", "distance_Å": 2.66, "neighbours": 1, "spins": "parallel", "J_meV": 60.8}, {"pair": "Fe–Fe", "distance_Å": 2.76, "neighbours": 2, "spins": "opposed", "J_meV": -177.2}, {"pair": "Fe–Fe", "distance_Å": 3.83, "neighbours": 2, "spins": "opposed", "J_meV": -40.2}, {"pair": "Fe–Fe", "distance_Å": 5.52, "neighbours": 2, "spins": "parallel", "J_meV": -7.5}, {"pair": "Fe–Fe", "distance_Å": 8.03, "neighbours": 2, "spins": "parallel", "J_meV": -0.36}, {"pair": "Fe–Fe", "distance_Å": 8.03, "neighbours": 2, "spins": "opposed", "J_meV": -0.26}, {"pair": "Fe–Fe", "distance_Å": 8.03, "neighbours": 4, "spins": "half opposed", "J_meV": 0.03}]}, "ground_state": {"method": "r²SCAN+rVV10", "program": "dft", "energy_above_hull_meV_per_atom": 0, "magnetic_order": "antiferromagnetic"}, "notes_on_the_results": {"notes": ["In this calculation it is an insulator.", "All of one atom's couplings add up to: Fe +488 meV. In such a sum each counts as positive where it favours this order. The model fades them out between 7 and 14 Å, and each sum is of the faded ones, though the chief couplings are given whole. In the model, parallel spins lie 437 meV per spin above this order, with the structure held.", "In the model this order is stable against every small turn, so no spiral, canting or other order lies lower.", "In a classical Monte Carlo (UppASD) it orders at 172 K, against 1890 K in mean field. Its couplings of over a twentieth of the strongest join the spins only into chains. The Monte Carlo's figure then rests on what little holds the order together, and on the shape of the sample that was simulated, so it isn't given as a value. Whether and where the real crystal orders would also depend on quantum fluctuations and on the anisotropy, which is left out.", "The magnons are from linear spin-wave theory without anisotropy. The long waves' speed in the slowest direction couldn't be settled."]}, "run_times": {"this_property": ["r²SCAN single point (24 atoms, 32 k-points, spin-polarised, light settings): 24 s on 16 vCPUs (Intel Xeon).", "r²SCAN single point with exchange couplings (24 atoms, 32 k-points, spin-polarised): 16 min on 16 vCPUs (Intel Xeon).", "UppASD, classical Heisenberg Monte Carlo temperature scan with the model's ground state and spin waves (8 spins and 588 couplings per cell, supercells of some thousands of spins): 42 s on 16 vCPUs (AMD EPYC).", "Together these used 4.6 vCPU-hours."]}}